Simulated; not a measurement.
{"formula": "Y2PdCuGa4", "space_group": "Amm2", "property": "electric field gradients and quadrupole couplings", "method": {"name": "r²SCAN", "program": "our DFT code", "known_error": "In our tests on 74 crystals, 83 quadrupole couplings of various elements lay typically 10% from the measured ones, and within 25% four times in five, though small ones can be far off."}, "notes": ["The gradients are for atoms at rest. Vzz is the tensor's principal value of largest size. A coupling is the size of eQVzz/h, for the isotope's tabulated quadrupole moment Q (Stone, IAEA, INDC(NDS)-0833, 2021). A site's number counts its element's sites in the structure's order.", "The gradient at Pd is what is left of large parts that cancel. In our repeats of gradients over 0.3 × 10²¹ V/m² that passed our other checks, our DFT code's and VASP's sizes differed by over a quarter at 3 of 36 sites of Pd and 12 of 55 of Pt.", "At Y1, Y2, Pd, Ga1 and Ga2, a coarser mesh of k-points may change the gradient by up to a quarter, or by 0.04 × 10²¹ V/m² where it is small."], "caution": "Some of these results are doubtful; see the notes after them.", "structure": {"cell": {"a": 6.549, "b": 4.351, "c": 10.064}, "sites": [["Y", "2a", 0, 0, 0], ["Y", "2b", 0.5, 0, 0.1736], ["Pd", "2a", 0, 0, 0.2895], ["Cu", "2b", 0.5, 0, 0.8823], ["Ga", "4c", 0.1991, 0, 0.7151], ["Ga", "4c", 0.3069, 0, 0.4595]], "relaxed_in": "r²SCAN", "starting_structure": "a calculated one from the Open Quantum Materials Database"}, "values": {"sites": {"Y1": {"Vzz_1e21_V_per_m2": 4.01, "asymmetry": 0.53}, "Y2": {"Vzz_1e21_V_per_m2": 0.79, "asymmetry": 0.34}, "Pd": {"Vzz_1e21_V_per_m2": -4.01, "asymmetry": 0.86, "isotope": "105Pd", "quadrupole_coupling_size_MHz": 64.0, "highest_NQR_line_MHz": 17.3}, "Cu": {"Vzz_1e21_V_per_m2": 1.48, "asymmetry": 0.06, "Vzz_axis": "along a", "isotope": "63Cu", "quadrupole_coupling_size_MHz": 7.85, "highest_NQR_line_MHz": 3.93}, "Ga1": {"Vzz_1e21_V_per_m2": 4.78, "asymmetry": 0.23, "isotope": "69Ga", "quadrupole_coupling_size_MHz": 19.8, "highest_NQR_line_MHz": 9.97}, "Ga2": {"Vzz_1e21_V_per_m2": 3.05, "asymmetry": 0.62, "isotope": "69Ga", "quadrupole_coupling_size_MHz": 12.6, "highest_NQR_line_MHz": 6.71}}}, "ground_state": {"method": "r²SCAN", "program": "our DFT code", "energy_above_hull_meV_per_atom": 12, "magnetic_order": "none"}, "notes_on_the_results": {"notes": ["By Löwdin's projections, Cu's d orbitals hold 9.67 electrons, and dxy + dx²−y² − (dxz + dyz)/2 − dz² is +0.01, with z along the axis of Vzz. These counts move charge from anions to cations, so they compare only between sites with like neighbours, and to about 0.03 electron. A positive imbalance makes Vzz more positive, but uneven p orbitals, which aren't counted, often outweigh it.", "Where the asymmetry is near 1, Vzz's sign and axis say little."]}, "run_times": {"this_property": ["Our DFT code, r²SCAN single point with electric field gradients, 2 runs (8 atoms): 24 s (1,350 k-points) and 39 s (2,688 k-points) on 16 vCPUs (AMD EPYC).", "Our DFT code, r²SCAN single point (8 atoms, 600 k-points): 56 s on 4 vCPUs (AMD EPYC).", "Together these used 21 vCPU-minutes."]}}